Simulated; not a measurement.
{"material": "amorphous Sb₁₇As₁₁Se₆₁S₁₁", "nominal_atomic_percent": {"As": 11.0, "S": 11.0, "Sb": 17.0, "Se": 61.0}, "how_its_cells_were_made": "A learned potential (a NEP) cooled 6 melts of about 100 atoms (starting temperature 1200 K) at 0.7 K/ps, under 0.3 GPa, and another, PET-MAD, annealed them. VASP, in r²SCAN+rVV10 without spin, then relaxed each glass's atoms and volume at 0 K. The melts were cooled under a load, which was chosen to bring six trial glasses near their measured densities. So fast a quench leaves more disorder than a real glass has, and the composition may really crystallise or unmix.", "cell": "Number 4 of 6. One cell's values scatter about the glass's.", "atoms_in_the_cell": {"As": 11, "S": 11, "Sb": 17, "Se": 61}, "structure": {"method": "A learned potential's quench, last relaxed in r²SCAN+rVV10 by our DFT code.", "cubic_cell_side_angstrom": 14.348, "positions_angstrom": {"As": [[7.26, 2.51, 13.4], [1.75, 13.5, 8.7], [0.48, 0.96, 14.21], [3.11, 2.4, 7.45], [8.81, 8.22, 12.67], [8.24, 4.75, 4.89], [13.1, 9.6, 12.62], [7.85, 7.32, 2.13], [7.35, 5.29, 11.65], [1.31, 12.35, 5.55], [5.96, 2.05, 3.87]], "S": [[11.3, 2.91, 0.37], [12.37, 12.89, 1.06], [2.54, 0.04, 0.35], [8.51, 14.2, 8.67], [11.18, 0.05, 3.84], [13.49, 5.62, 10.21], [14.14, 12.27, 0.09], [0.55, 6.56, 13.84], [11.3, 9.74, 11.25], [6.67, 3.74, 0.81], [13.6, 11.85, 12.53]], "Sb": [[6.41, 8.16, 9.08], [0.46, 4.54, 8.07], [2.6, 9.83, 3.47], [5.43, 10.07, 13.9], [6.32, 0.88, 8.16], [10.71, 11.43, 7.13], [13.21, 13.07, 3.42], [12.37, 2.18, 3.49], [4.16, 3.31, 0.93], [2.6, 7.47, 0.42], [6.85, 13.53, 13.31], [1.36, 4.51, 12.68], [13.11, 2.06, 10.5], [9.9, 1.05, 7.06], [6.17, 7.64, 5.01], [5.17, 4.74, 8.18], [12.05, 8.63, 9.13]], "Se": [[1.01, 3.21, 0.58], [11.0, 5.46, 2.94], [2.39, 12.45, 3.39], [7.33, 6.43, 7.42], [3.95, 4.98, 13.33], [3.68, 6.96, 6.27], [1.03, 9.34, 1.47], [9.73, 9.19, 7.98], [10.13, 3.2, 8.52], [6.28, 11.98, 1.01], [5.44, 13.32, 9.7], [2.24, 3.92, 5.86], [3.73, 11.66, 12.73], [7.26, 2.74, 5.87], [8.53, 0.75, 0.14], [4.07, 1.23, 13.66], [5.75, 8.49, 2.4], [9.48, 3.67, 3.04], [11.85, 13.2, 9.95], [8.75, 7.85, 4.33], [5.67, 13.39, 5.27], [8.79, 6.89, 10.52], [2.6, 3.87, 9.45], [0.59, 7.12, 7.63], [11.14, 0.64, 11.38], [3.42, 14.34, 10.28], [6.36, 2.95, 9.78], [4.11, 0.91, 4.89], [5.47, 10.28, 5.92], [0.87, 9.99, 5.41], [12.05, 4.79, 0.82], [0.34, 8.67, 10.94], [11.03, 6.82, 13.57], [1.48, 10.49, 10.0], [9.26, 11.62, 3.82], [0.5, 5.54, 3.04], [0.31, 0.94, 3.33], [0.82, 1.11, 11.8], [2.73, 6.13, 2.73], [7.77, 11.4, 5.62], [1.09, 1.1, 7.45], [3.24, 12.49, 7.09], [12.2, 14.3, 7.88], [12.71, 4.29, 11.83], [6.18, 5.26, 3.77], [4.76, 6.47, 10.1], [11.28, 10.68, 4.62], [8.83, 12.01, 12.54], [4.14, 8.89, 7.48], [6.92, 6.95, 13.41], [13.14, 6.95, 6.1], [11.07, 4.35, 6.68], [8.93, 9.28, 1.02], [13.93, 7.52, 3.95], [11.13, 8.41, 0.91], [9.08, 3.89, 12.6], [7.05, 14.29, 3.5], [13.07, 10.8, 8.04], [12.81, 2.88, 6.02], [7.37, 10.32, 11.85], [3.67, 10.32, 10.77]]}}, "density": {"method": "The volume that VASP's r²SCAN+rVV10 gave after the learned potential's quench.", "known_error": "It was about 4% under the measured density in 32 chalcogenide glasses and films.", "g_per_cm3": 4.53}, "thermal_conductivity": {"method": "Calculated by the harmonic theory of Allen and Feldman, in r²SCAN+rVV10 without spin, by our plane-wave PAW DFT code. That relaxed the cell's atoms again at its volume, to 0.003 eV/Å, and found its force constants by perturbation theory, at 300 eV and Γ. They were interpolated to 4×4×4 wavevectors, with the long-ranged forces of the Born charges. A mode's diffusivity sums its couplings to the others by the heat flux, and we gave that sum's delta function a Gaussian's standard deviation of 0.36 meV, which is four spacings of the lower half of the modes. The modes have Bose–Einstein statistics, and the structure is frozen at every temperature. Anharmonicity, the long free paths of sound waves, any electrons' heat and a film's interfaces are left out.", "known_error": "It usually reads low, and it failed its check on changes. For about 35 chalcogenide glasses and films at room temperature, it gave a median of about 0.75 of the measured value, and 0.6 to 1.15 for eight in ten. Most bulk selenides read about 0.7, as did Ge₂Sb₂Te₅, the best-measured film, while one laboratory's films and two Te-rich glasses mostly read high. It followed the changes among bulk Ge–Ga–Se glasses, but among like tellurides it did worse than assuming none. Other temperatures are unchecked, and many such glasses soften or crystallise below 600 K.", "at_300_k_w_per_m_k": 0.15, "along_x_y_and_z_at_300_k_w_per_m_k": [0.12, 0.192, 0.137], "by_temperature_w_per_m_k": {"100 K": 0.137, "150 K": 0.144, "200 K": 0.147, "250 K": 0.149, "300 K": 0.15, "400 K": 0.15, "500 K": 0.151, "600 K": 0.151}}, "run_times": ["r²SCAN+rVV10 relaxation, perturbation theory with a field and Allen–Feldman sums in our DFT code (100 atoms): 964 s on 16 vCPUs (AMD EPYC)."]}